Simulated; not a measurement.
{"formula": "Ac2GeTe", "space_group": "R-3m", "property": "orbital make-up of the electronic states", "method": {"name": "r²SCAN+rVV10, with Löwdin's projections of the states", "program": "our DFT code", "known_error": "In our tests on 61 crystals, our DFT code and VASP agreed within 0.05 eV on a centre and 1 point on a share nine times in ten, but another choice of orbitals often changes a share by 10 to 60% of itself, and typically moves a centre by 0.1 eV, or by 0.3 for an early metal's d and 0.7 for a metal's p."}, "notes": ["Our DFT code projects the states on free atoms' orbitals, made orthogonal by Löwdin's method, and our own script averages over energy, so counts and shares are approximate.", "A shell's centre is the mean energy of the middle 80% of its filled states, over all its element's atoms, and its marks are the means around their 10% and 90% points. Its count includes its share of the bonds, so a formally empty shell has one too.", "Energies are from the Fermi level, and states are counted down to −12 eV, or −17 for Ac 6d, Ge 4s, Ge 4p, Te 5s and Te 5p. A shell may have gaps between its marks, so its centre is a mean and needn't be a level. Weight in a distant band can pull a mark far out, and the centre too.", "Densities of states are of both spins, and are converged to about 5%, except beside narrow peaks and in dips. Those at the Fermi level are averaged over about 0.1 eV, so beside a steep edge they take in its tail.", "The rest of the states lies in shells that aren't named, such as most elements' outer s, or in no orbital, as between the atoms. Most metals' empty p shells aren't projected on, so their neighbours' counts and shares take in part of that weight.", "The d shell of Ac is wide enough to take in part of the neighbours' states, so its weight in the filled states and at the Fermi level can be too high.", "The f shell of Ac is empty in the free atom, so its count is mixed in from other states, and its weight in the filled states and at the Fermi level depends much on the projection.", "These states are calculated without spin–orbit coupling, which would split Te 5p."], "caution": "The crystal's structure or ground state is in some doubt; see the notes after the results.", "values": {"filled_shells": {"Ac 6d": {"electrons_per_atom": 1.9, "centre_eV": null, "lower_mark_eV": null, "upper_mark_eV": -0.3}, "Ac 5f": {"electrons_per_atom": 0.3, "centre_eV": -2.34, "lower_mark_eV": -8.5, "upper_mark_eV": -0.3}, "Ge 4s": {"electrons_per_atom": 1.3, "centre_eV": -6.98, "lower_mark_eV": -8.0, "upper_mark_eV": -6.5}, "Ge 4p": {"electrons_per_atom": 3.2, "centre_eV": -0.71, "lower_mark_eV": -4.3, "upper_mark_eV": -0.3}, "Te 5s": {"electrons_per_atom": 1.6, "centre_eV": -11.11, "lower_mark_eV": -11.8, "upper_mark_eV": -11.0}, "Te 5p": {"electrons_per_atom": 4.5, "centre_eV": -2.9, "lower_mark_eV": -3.6, "upper_mark_eV": -1.9}}, "states_at_the_fermi_level_per_eV_per_atom": 0.05, "mean_states_per_eV_per_atom_in_ranges_from_the_fermi_level": {"−1.5 to 0 eV": 0.99, "−0.3 to 0 eV": 0.51, "0 to 0.3 eV": 0.043, "0 to 1.5 eV": 0.25}, "shares_at_the_fermi_level_percent": {"Ge 4p": 44, "Ac 6d": 34, "Ac 5f": 11, "Te 5p": 8, "the rest": 2}, "states_at_the_fermi_level_per_eV_per_atom_of_its_element": {"Ac 6d": 0.034, "Ac 5f": 0.011, "Ge 4s": 0.0, "Ge 4p": 0.088, "Te 5s": 0.0, "Te 5p": 0.017}}, "structure": {"cell": {"a": 4.657, "c": 23.304}, "sites": [["Ac", "6c", 0, 0, 0.2592], ["Ge", "3a", 0, 0, 0], ["Te", "3b", 0, 0, 0.5]], "relaxed_in": "r²SCAN+rVV10", "starting_structure": "a calculated one from the Alexandria database"}, "ground_state": {"method": "r²SCAN+rVV10", "program": "our DFT code", "energy_above_hull_meV_per_atom": 0, "magnetic_order": "none"}, "notes_on_the_results": {"notes": ["Part of Ac 6d lies far down, among the s bands, which pull its lower mark down to −8.5 eV, and can pull its centre too, which comes out at −2.18 eV, so neither is given as a value.", "Within 1.5 eV of the Fermi level the density of states, per eV and atom and averaged over about 0.1 eV, is highest (2.38) at −0.40 eV. It stays above half of that from −0.72 to −0.28 eV. Within 1.5 eV of the Fermi level it is lowest (0.032) at +0.10 eV.", "The remaining notes are on the crystal's structure and ground state.", "The ground state's bands, in r²SCAN+rVV10, touch or overlap only slightly, and that functional can close a real gap."]}, "run_times": {"this_property": ["Our DFT code, r²SCAN+rVV10 single point with density of states (4 atoms, 9×9×9 k-mesh, 17×17×17 k-mesh for the density of states): 48 s on 16 vCPUs (Intel Xeon)."]}}